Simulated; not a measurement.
{"formula": "Ni0.75Ca0.25Nb2O6", "space_group": "Pbcn", "property": "random alloy", "of": {"alloy": "Ni1-xCaxNb2O6", "x": 0.25}, "method": {"name": "r²SCAN+U (U = 2.4 eV on Ni) on a special quasirandom cell of 108 atoms, at 0 K and without the entropy of mixing; the gap is HSE06's without spin–orbit coupling, from that cell's highest filled level to its lowest empty one", "program": "The DFT code, and icet 4.0 for the arrangement", "known_error": "In our tests on 44 magnetic insulators of 3d metals, HSE06 missed the measured gap, mostly an edge of absorption, by 0.7 eV on average, and was usually too wide."}, "notes": ["The gap is that of one small arrangement, whose outermost levels may lie on a few atoms, so it can differ in a larger cell.", "In our tests two codes' mixing energies differed by up to 1.3 meV per atom, which here would be 0.06 eV in the interaction parameter.", "r²SCAN+U can choose the wrong magnetic order for an end member, or give one to a crystal that really has none.", "The cell holds only 3 Ca atoms, so it is a rough stand-in for a random alloy.", "The distances are means over each shared site's 6 nearest atoms.", "The formation energy is relative to fcc Ca, Ni's fitted energy, bcc Nb and O₂'s fitted energy."], "structure": {"cell": {"a": 14.324, "b": 5.749, "c": 5.066}, "sites": [[{"Ni": 0.75, "Ca": 0.25}, "4c", 0, 0.1657, 0.25], ["Nb", "8d", 0.1607, 0.3177, 0.7568], ["O", "8d", 0.0805, 0.1149, 0.9071], ["O", "8d", 0.0973, 0.3993, 0.4379], ["O", "8d", 0.2443, 0.3729, 0.0857]], "relaxed_in": "r²SCAN+U", "starting_structure": "one between the relaxed NiNb2O6 and CaNb2O6, both begun in the structure of NiNb2O6, which is a measured one from the Crystallography Open Database"}, "values": {"band_gap_eV": 4.36, "mixing_energy_meV_per_atom": 13.9, "interaction_parameter_eV_per_shared_site": 0.665, "formation_energy_eV_per_atom": -2.78, "net_spin_moment_μB_per_atom": 0.17, "mean_sizes_of_spin_moments_in_atomic_spheres_μB": {"Ni": 1.71}, "density_g_per_cm3": 5.35, "volume_Å3_per_atom": 11.59, "volume_above_vegards_law_percent": 0.5, "mean_nearest_neighbour_distances_Å": {"Ni–O": 2.09, "Ca–O": 2.28}}, "ground_state": {"method": "r²SCAN+U", "program": "dft", "energy_above_hull_meV_per_atom": 14}, "notes_on_the_results": {"notes": ["CaNb2O6 keeps this space group, but differs much from NiNb2O6 in its atoms' places or its cell's shape, and the mixing energy and Vegard's law are taken from that form.", "The cell's spins were started in the ferromagnetic order that was found for NiNb2O6. No other start was tried, so a lower state may exist, and a real alloy's spins may be disordered. The mixing energy is taken from each end member's own lowest state, which for CaNb2O6 has no moments.", "The structure is the supercell's average, in NiNb2O6's symmetry, and the atoms lie up to 0.24 Å from its sites. A learned potential took the relaxation's first steps, and DFT finished it."]}, "run_times": {"this_property": ["The learned potential PET-OMat, first guess at the structure, which DFT may not use (36 atoms): 10 s on 4 vCPUs (AMD EPYC).", "r²SCAN+U single point, 5 runs (36 atoms, 24 k-points): from 15 s (light settings) to 40 s (spin-polarised, light settings) on 4 vCPUs (AMD EPYC), summing to 2.5 min.", "r²SCAN+U single point, 14 runs (spin-polarised): from 11 s (36 atoms, 24 k-points, light settings) to 77 s (36 atoms, 100 k-points) on 16 vCPUs, summing to 7.5 min.", "r²SCAN+U relaxation (36 atoms, 24 k-points, spin-polarised, 6 steps): 28 s on 16 vCPUs (Intel Xeon).", "r²SCAN+U single point with band energies (36 atoms, 100 k-points, bands at 49 k-points, spin-polarised): 2.1 min on 16 vCPUs (AMD EPYC).", "r²SCAN+U single point with band energies (36 atoms, 100 k-points, bands at 18 k-points, spin-polarised): 4 s on one H100 GPU.", "The learned potential PET-MAD, first guess at the structure, which DFT may not use (36 atoms): 15 s on 4 vCPUs (AMD EPYC).", "r²SCAN single point, 3 runs (36 atoms): from 12 s (24 k-points, spin-polarised) to 16 s (100 k-points) on 16 vCPUs (AMD EPYC), summing to 44 s.", "r²SCAN relaxation, 2 runs (36 atoms): 14 s (24 k-points, 6 steps) and 16 s (12 k-points, 8 steps) on 16 vCPUs (AMD EPYC).", "r²SCAN single point with band energies, 2 runs (36 atoms, 100 k-points): 17 s (bands at 11 k-points) and 28 s (bands at 48 k-points) on 16 vCPUs (AMD EPYC).", "The learned potential PET-OMat, relaxations of the shaken end members, with the choice of their supercell (108 atoms): 65 s on 4 vCPUs (AMD EPYC).", "icet and the learned potential PET-OMat, search for a special quasirandom structure, and its relaxation to start DFT from (108 atoms): 62 s on 4 vCPUs (AMD EPYC).", "r²SCAN+U relaxation (108 atoms, 12 k-points, spin-polarised, 5 steps): 3.5 min on 16 vCPUs (AMD EPYC).", "r²SCAN+U single point (108 atoms, 40 k-points, spin-polarised): 7.5 min on 16 vCPUs (AMD EPYC).", "r²SCAN+U single point with band energies, 4 runs (108 atoms, 40 k-points, spin-polarised): from 10 min (bands at 39 k-points) to 13 min (bands at 38 k-points) on 16 vCPUs (AMD EPYC), summing to 44 min.", "HSE06 single point with band energies (108 atoms, 4 k-points, bands at 3 k-points, spin-polarised): 6.0 min on 32 vCPUs (AMD EPYC).", "Together these used 21 vCPU-hours and 4 s of an H100.", "Its runs, timed or not, include those on its pure end members."]}}